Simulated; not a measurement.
{"formula": "VPt7", "space_group": "I4/mmm", "property": "relaxed structure and formation energy", "method": {"name": "r²SCAN", "program": "our DFT code", "known_error": "On magnetic metals in our tests, it missed measured formation enthalpies by 0.08 eV per atom and volumes by 2% on average. Its competing phases and elements may have used one too. Put on one zero, their energies agreed within 0.13 meV per atom in nine of ten, but about one magnetic run in fifty ended in another state."}, "notes": ["A learned potential took the relaxation's first steps, and DFT finished it. No distortion of lower symmetry was looked for, except any that an order of spins or orbitals brings, so the crystal may be unstable against one.", "The values with spin–orbit coupling rest on a further run, with no atom moved and the spins started along c. All the others leave it out. In our tests on six compounds, our DFT code and VASP differed by 0.01 eV per atom on average in the coupling's effect on the formation energy.", "The hull is built from a list of measured and predicted phases of these elements, in the same method. Most of those were relaxed by a learned potential and then loosely by DFT, which in a few left the potential's cell as it was.", "In our tests the cohesive energies of 22 transition metals missed by 0.4 eV per atom on average, and a compound carries its elements' errors in proportion.", "The states at the Fermi level are averaged over about 0.1 eV.", "A label such as Pt1 counts that element's sites, in the structure's order.", "The formation energy is relative to bcc V and fcc Pt.", "Our list of phases has no other structure of this formula, so none was compared.", "r²SCAN can give a metal moments that are too large, or that the real one lacks, and can choose the wrong order."], "structure": {"cell": {"a": 3.908, "c": 15.733}, "sites": [["V", "2a", 0, 0, 0], ["Pt", "2b", 0, 0, 0.5], ["Pt", "4e", 0, 0, 0.2539], ["Pt", "8g", 0, 0.5, 0.1199]], "relaxed_in": "r²SCAN", "before_relaxation": {"source": "a calculated one from the Alexandria database", "space_group": "I4/mmm", "cell": {"a": 3.945, "c": 15.769}, "sites": [["V", "2a", 0, 0, 0], ["Pt", "2b", 0, 0, 0.5], ["Pt", "4e", 0, 0, 0.2533], ["Pt", "8g", 0, 0.5, 0.1192]]}}, "values": {"formation_energy_eV_per_atom": -0.296, "energy_above_hull_meV_per_atom": 21, "cohesive_energy_eV_per_atom": 5.85, "band_gap_eV": 0.0, "states_at_fermi_level_per_eV_per_atom": 1.18, "unenhanced_sommerfeld_coefficient_mJ_per_K2_per_mol_of_atoms": 2.77, "density_g_per_cm3": 19.58, "volume_Å3_per_atom": 15.02, "magnetic_order": "ferromagnetic", "kind_of_order_is_decided_in_this_method": true, "net_moment_μB_per_formula_unit": 1.22, "formation_energy_with_spin_orbit_eV_per_atom": -0.285, "band_gap_with_spin_orbit_eV": 0.0, "states_at_fermi_level_with_spin_orbit_per_eV_per_atom": 1.11, "dimensions_of_bonding": 3, "is_polar": false, "nearest_neighbours_Å": {"Pt–Pt": 2.72, "V–Pt": 2.72}, "neighbours": {"V": "12 Pt (8 at 2.72 and 4 at 2.76 Å) [cuboctahedron]", "Pt1": "8 Pt at 2.72 Å and 4 V at 2.76 Å [cuboctahedron]", "Pt2": "12 Pt (4 at 2.77, 4 at 2.79 and 4 at 2.87 Å) [cuboctahedron]", "Pt3": "2 V at 2.72 Å and 10 Pt at 2.72 to 2.87 Å [cuboctahedron]"}, "shortest_distances_of_other_pairs_Å": {"V–V": 3.91}, "lowest_mixture_of_other_formulas": [{"formula": "VPt8", "space_group": "I4/mmm", "share_of_atoms": 0.75, "formation_energy_eV_per_atom": -0.294, "structure_is_from": "the Materials Project"}, {"formula": "VPt5", "space_group": "Cmmm", "share_of_atoms": 0.25, "formation_energy_eV_per_atom": -0.39, "structure_is_from": "Alexandria"}], "energy_above_that_mixture_meV_per_atom": 21}, "notes_on_the_results": {"notes": ["The relaxed crystal is itself among the listed phases, one from Alexandria."]}, "run_times": {"relaxation_and_ground_state": ["The learned potential PET-OMat, first guess at the structure, which DFT may not use (8 atoms): 8 s on 4 vCPUs (AMD EPYC).", "Our DFT code, r²SCAN single point, 8 runs: from 6 s (8 atoms, 64 k-points, spin-polarised) to 27 s (8 atoms, 800 k-points, spin-polarised) on 4 vCPUs (AMD EPYC), summing to 1.9 min.", "Our DFT code, r²SCAN single point, 4 runs (spin-polarised): from 13 s (16 atoms, 200 k-points, light settings) to 27 s (32 atoms, 98 k-points, light settings) on 16 vCPUs (AMD EPYC), summing to 90 s.", "Our DFT code, r²SCAN relaxation (8 atoms, 400 k-points, spin-polarised, 5 steps): 9 s on 16 vCPUs (AMD EPYC).", "Our DFT code, r²SCAN single point with band energies (8 atoms, 800 k-points, bands at 172 k-points, spin-polarised): 15 s on 16 vCPUs (AMD EPYC).", "Our DFT code, r²SCAN single point with density of states (8 atoms, 144 k-points, 1,152-point k-mesh for the density of states, spin-polarised): 21 s on 4 vCPUs (AMD EPYC).", "Our DFT code, r²SCAN+SOC single point with density of states (8 atoms, 144 k-points, 1,152-point k-mesh for the density of states): 87 s on 16 vCPUs (AMD EPYC).", "Together these used 63 vCPU-minutes."]}}